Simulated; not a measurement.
{"formula": "C10H2F4O2S", "space_group": "P-1", "property": "spin–orbit splittings at the band edges", "method": {"name": "r²SCAN with spin–orbit coupling", "program": "dft", "known_error": "In our tests on 11 semiconductors with no atom heavier than tellurium, r²SCAN's split-off energies were typically 5% under the measured ones (in Carrier and Wei, arXiv:cond-mat/0403409), while its gaps are usually too narrow, and its spin splittings have had only one test against measurement (Sakano et al., arXiv:1205.3005)."}, "notes": ["The bands, and so the gap, were made self-consistent with spin–orbit coupling, with no atom moved.", "The crystal has an inversion, which with time reversal keeps every level twofold, so no band's spins are split.", "Coordinates of k are in the reciprocal axes of the conventional cell.", "The remaining notes are on the crystal's structure and ground state.", "In a crystal of molecules, the gap in r²SCAN+rVV10 was typically 35 to 45% narrower than by G₀W₀ in our tests."], "structure": {"cell": {"a": 5.594, "b": 8.074, "c": 10.573, "alpha": 106.84, "beta": 99.61, "gamma": 103.73}, "sites": [["C", "2i", 0.0993, 0.3851, 0.0763], ["C", "2i", 0.1176, 0.5929, 0.2969], ["C", "2i", 0.1173, 0.3059, 0.5042], ["C", "2i", 0.1267, 0.5093, 0.7104], ["C", "2i", 0.132, 0.7956, 0.504], ["C", "2i", 0.1433, 0.7165, 0.9311], ["C", "2i", 0.2097, 0.2305, 0.3978], ["C", "2i", 0.2304, 0.9477, 0.6173], ["C", "2i", 0.2265, 0.5394, 0.1893], ["C", "2i", 0.2543, 0.6626, 0.8245], ["H", "2i", 0.3919, 0.2806, 0.3791], ["H", "2i", 0.4132, 0.0489, 0.6466], ["O", "2i", 0.2483, 0.4671, 0.6088], ["O", "2i", 0.2592, 0.7437, 0.4061], ["S", "2i", -0.013, 0.0343, 0.2866], ["F", "2i", 0.21, 0.3371, 0.9751], ["F", "2i", 0.2687, 0.8648, 0.039], ["F", "2i", 0.4579, 0.6388, 0.1937], ["F", "2i", 0.4872, 0.7613, 0.8311]], "relaxed_in": "r²SCAN+rVV10", "starting_structure": "a measured one from the Crystallography Open Database"}, "values": {"r²SCAN_gap_without_the_coupling_eV": 3.24, "r²SCAN_gap_with_the_coupling_eV": 3.24, "valence_top_at": "zone-boundary point k = (0.5, −0.5, 0)", "conduction_bottom_at": "zone-boundary point k = (0, 0, 0.5)", "valence_spin_splitting_meV": 0, "valence_spin_splitting_coefficient_α_eV_Å": 0, "conduction_spin_splitting_meV": 0, "conduction_spin_splitting_coefficient_α_eV_Å": 0}, "ground_state": {"method": "r²SCAN+rVV10", "program": "dft", "energy_above_hull_meV_per_atom": 395, "magnetic_order": "none"}, "notes_on_the_results": {"notes": ["Without the coupling, neither edge is a threefold level that lies clear of the other bands, so no split-off energy is given."]}, "run_times": {"this_property": ["r²SCAN single point, 2 runs (38 atoms): 6 s (24 k-points) and 10 s (120 k-points) on 16 vCPUs.", "r²SCAN single point with band energies, 3 runs (38 atoms, 24 k-points): from 7 s (bands at 15 k-points) to 41 s (bands at 115 k-points) on 16 vCPUs, summing to 69 s.", "r²SCAN+SOC single point with band energies (38 atoms, 24 k-points, with a search for the band edges over many further k-points): 19 s on 16 vCPUs (AMD EPYC).", "Together these used 28 vCPU-minutes."]}}